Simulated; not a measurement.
{"formula": "YNi2B2C", "space_group": "I4/mmm", "property": "relaxed structure and ground state", "method": {"name": "r²SCAN", "program": "dft", "in_general": "The crystal is relaxed with density functional theory in a plane-wave PAW code, using r²SCAN, a meta-GGA functional, with spin. DFT starts from a learned potential's guess (PET-MAD or PET-OMat) where that lies near the starting structure, and from the starting structure too where the guess goes far. A few collinear magnetic orders are tried wherever a moment survives, and the relaxation keeps the starting symmetry unless such an order lowers it. All this is at 0 K, for perfectly ordered crystals, without zero-point energy, spin–orbit coupling, a Hubbard U or long-range dispersion forces."}, "values": {"volume_Å3_per_atom": 10.74, "density_g_per_cm3": 6.18, "formation_energy_eV_per_atom": -0.562, "cohesive_energy_eV_per_atom": 6.13, "band_gap_eV": 0.0, "magnetic_order": "none"}, "structure": {"cell": {"a": 3.519, "c": 10.404}, "sites": [["Y", "2a", 0, 0, 0], ["Ni", "4d", 0, 0.5, 0.25], ["B", "4e", 0, 0, 0.3565], ["C", "2b", 0, 0, 0.5]], "relaxed_in": "r²SCAN", "starting_structure": "a calculated one from the Materials Project", "before_relaxation": {"space_group": "I4/mmm", "cell": {"a": 3.549, "c": 10.373}, "sites": [["Y", "2a", 0, 0, 0], ["Ni", "4d", 0, 0.5, 0.25], ["B", "4e", 0, 0, 0.3561], ["C", "2b", 0, 0, 0.5]]}}, "notes_on_the_results": {"notes": ["Relaxed YNi₂B₂C: space group I4/mmm, 6 atoms in the primitive cell, 10.74 Å³ per atom, 6.18 g/cm³", "Neighbours: Y has 4 C at 2.49 Å, 8 B at 2.90 Å, 8 Ni at 3.14 Å and 4 Y at 3.52 Å. Ni has 4 B at 2.08 Å, 4 Ni at 2.49 Å and 4 Y at 3.14 Å [NiB₄ tetrahedron, angles 106 to 116°]. B has 1 C at 1.49 Å and 4 Ni at 2.08 Å. C has 2 B at 1.49 Å (180° apart) and 4 Y at 2.49 Å.", "Formation energy: −0.562 eV per atom, from hcp Y (space group P6_3/mmc, ferromagnetic in r²SCAN, unlike the real metal; the moments lower it by about 40 meV per atom), ferromagnetic fcc Ni (space group Fm-3m), α-rhombohedral B (space group R-3m) and graphite (space group P6_3/mmc).", "Magnetism: no moments. No lower state came from starting with parallel or opposed spins.", "Band gap (r²SCAN): none, so it is a metal. The density of states at the Fermi level, averaged over about 0.1 eV, is 0.55 per eV per atom."]}, "run_times": {"this_calculation": ["r²SCAN single point, 11 runs: from 7 s (6 atoms, 512 k-points, light settings) to 57 s (6 atoms, 512 k-points, spin-polarised, light settings) on 4 vCPUs, summing to 3.8 min.", "r²SCAN relaxation (6 atoms, 576 k-points, 6 steps): 26 s on 4 vCPUs (Intel Xeon).", "r²SCAN single point with band energies (6 atoms, 800 k-points, bands at 278 k-points): 13 s on 4 vCPUs (Intel Xeon).", "Together these used 18 vCPU-minutes."]}}